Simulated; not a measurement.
{"formula": "CuCdBr4", "space_group": "P2_1/c", "property": "Bader charges", "method": {"name": "r²SCAN+U+rVV10 (U = 3 eV on Cu), with Bader's analysis of the density", "program": "our DFT code", "known_error": "In our tests on over 100 crystals, our DFT code's and VASP's mean charges of an element differed by 0.01 e in the median, and by about 0.3 e at most, in perchlorates, where our DFT code's match a calculation with all the electrons."}, "notes": ["A Bader charge is not an oxidation state: in a salt it's usually smaller, and in an alloy it also counts how the atoms share the space.", "Our own script averages the atoms' charges, and gives any maximum of the density on a bond between two like atoms of a non-metal or metalloid to those atoms.", "The remaining notes are on the crystal's structure and ground state.", "In our tests on five chlorides and bromides, the gap in r²SCAN with a U was up to 1.5 eV too narrow.", "r²SCAN+U+rVV10 can choose the wrong magnetic order, or give one to a crystal that really has none."], "structure": {"cell": {"a": 6.571, "b": 3.952, "c": 13.692, "beta": 116.59}, "sites": [["Cu", "2a", 0, 0, 0], ["Cd", "2d", 0.5, 0, 0.5], ["Br", "4e", 0.1889, -0.0012, 0.879], ["Br", "4e", 0.2787, 0.5951, 0.1247]], "relaxed_in": "r²SCAN+U+rVV10 (U = 3 eV on Cu)", "starting_structure": "a calculated one from the Alexandria database"}, "values": {"mean_charges_e": {"Cu": 0.82, "Cd": 1.07, "Br": -0.47}, "mean_basin_volumes_Å3": {"Cu": 12.2, "Cd": 16.9, "Br": 32.5}}, "ground_state": {"method": "r²SCAN+U+rVV10", "program": "our DFT code", "energy_above_hull_meV_per_atom": 28, "magnetic_order": "antiferromagnetic"}, "run_times": {"this_property": ["Our DFT code, r²SCAN+U+rVV10 single point with Bader charges (24 atoms, 72 k-points, spin-polarised): 2.1 min on 16 vCPUs (Intel Xeon)."]}}